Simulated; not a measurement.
{"material": "amorphous LuScO₃ on GaN", "family": "amorphous insulators on GaN and silicon carbide", "design": {"channel": "GaN", "host": "Lu", "guest": "Sc", "share": 0.5, "nitrogen": 0}, "what": "one cell of amorphous LuScO₃", "formula": "Lu21Sc21O63", "method": "Quenched from the melt with the learned potential PET-MAD, which also gave the vibrations, and relaxed with its cell in r²SCAN (our DFT code). The gap with vibrations is from one snapshot, so its difference from the gap at rest is noisy. A gap is at Γ. It passes over one filled level for every 20 anions, and up to as many empty ones that are spread over fewer than ten atoms. The optical permittivity is from r²SCAN in VASP.", "check_against_measurements": {"summary": "Barriers for holes were compared with 18 photoemission values from three groups, mostly of simple oxides on GaN. A change of insulator within one group's values was 0.63 eV off, against 1.03 eV for predicting no change, but among the metal oxides alone it was hardly better than predicting no change. Barriers for electrons failed the same check (1.6 eV off, no better than no change), and oxynitrides, the interface's own dipole and the other properties are unchecked.", "properties": {"barrier for holes": {"bar": "missed, with an error in a change of 0.63 eV, where 0.5 was allowed and predicting no change gives 1.03", "least_change_taken_as_resolved": "0.65 eV"}}, "failed": {"barrier for electrons": "an error in a change of 1.63 eV, against a bar of 0.50 and 1.60 for predicting no change"}}, "caveats": ["The hybrid's gaps of these glasses can miss those of real films by about 2 eV either way. Silica's is 9.9 eV against a measured 8.9 (Afanas'ev and Stesmans, 2000), and MgO's barriers on GaN are 2.3 eV for holes and 0.1 for electrons, against a measured 1.2 and 2.8 (Supardan and colleagues, 2019)."], "caution": "Some of these results are doubtful; see the notes after them.", "quench_ps": 14.7, "partly_crystallised": false, "density_g_cm3": 6.706, "optical_permittivity_zz": 3.978, "gap_ev": {"r2scan": 4.052, "hse06": 5.278, "dielectric_dependent_pbe0": 6.038, "dielectric_dependent_pbe0_with_vibrations": 5.863}, "cations": {"Lu": {"anions_around": 6.238, "median_bond_angstrom": 2.237}, "Sc": {"anions_around": 5.619, "median_bond_angstrom": 2.116}}, "largest_force_left_ev_angstrom": 0.036, "structure_from_learned_potential": {"lattice_angstrom": [[11.158, 0.0, 0.0], [0.0, 11.158, 0.0], [0.0, 0.0, 11.158]], "sites_fractional": [["O", 0.9126, 0.1516, 0.744], ["Sc", 0.142, 0.4389, 0.3281], ["O", 0.6984, 0.5639, 0.713], ["O", 0.6443, 0.7679, 0.8899], ["O", 0.9397, 0.1823, 0.4482], ["O", 0.4451, 0.6956, 0.731], ["Lu", 0.0418, 0.6912, 0.9694], ["Lu", 0.8365, 0.2587, 0.59], ["Sc", 0.7806, 0.1941, 0.8736], ["Lu", 0.7977, 0.5615, 0.5233], ["Lu", 0.7219, 0.6646, 0.0465], ["Lu", 0.3058, 0.8466, 0.3992], ["Lu", 0.3027, 0.298, 0.613], ["O", 0.3541, 0.4303, 0.0636], ["O", 0.4597, 0.7526, 0.4405], ["O", 0.6023, 0.5445, 0.4828], ["Lu", 0.0693, 0.7448, 0.5491], ["O", 0.1594, 0.3537, 0.7388], ["O", 0.9675, 0.1232, 0.2044], ["Sc", 0.2908, 0.1433, 0.3674], ["O", 0.2588, 0.0124, 0.0618], ["O", 0.0848, 0.827, 0.7977], ["Sc", 0.9374, 0.4554, 0.0577], ["Lu", 0.5025, 0.8288, 0.6056], ["O", 0.9876, 0.3976, 0.2189], ["O", 0.9761, 0.9269, 0.5546], ["O", 0.5571, 0.2481, 0.9798], ["O", 0.1713, 0.0235, 0.2861], ["O", 0.8398, 0.9034, 0.8174], ["Sc", 0.0627, 0.219, 0.8435], ["Sc", 0.3871, 0.3464, 0.2239], ["Lu", 0.5964, 0.355, 0.4249], ["O", 0.8782, 0.6257, 0.8824], ["Sc", 0.8101, 0.4602, 0.8153], ["O", 0.7815, 0.8602, 0.0667], ["O", 0.1386, 0.0645, 0.764], ["O", 0.2469, 0.1315, 0.5367], ["O", 0.7931, 0.3878, 0.4382], ["Lu", 0.5618, 0.1881, 0.6929], ["O", 0.0557, 0.8723, 0.0342], ["Sc", 0.3031, 0.0245, 0.6717], ["O", 0.9067, 0.4347, 0.6508], ["Sc", 0.7832, 0.7339, 0.7673], ["Sc", 0.0771, 0.4664, 0.6053], ["O", 0.4833, 0.3645, 0.6033], ["Sc", 0.1428, 0.1545, 0.1238], ["O", 0.427, 0.1594, 0.1517], ["Lu", 0.5821, 0.0736, 0.4056], ["O", 0.6626, 0.1977, 0.5318], ["O", 0.6806, 0.8061, 0.6286], ["Lu", 0.8675, 0.2693, 0.2994], ["O", 0.7457, 0.9685, 0.4149], ["O", 0.2607, 0.6867, 0.9376], ["Sc", 0.9765, 0.6844, 0.2832], ["O", 0.4933, 0.6342, 0.0449], ["O", 0.4338, 0.4601, 0.827], ["O", 0.0291, 0.5693, 0.4322], ["O", 0.6805, 0.2176, 0.2814], ["O", 0.213, 0.2737, 0.2522], ["O", 0.4028, 0.0005, 0.3532], ["Lu", 0.2546, 0.7398, 0.7518], ["O", 0.7282, 0.4743, 0.9921], ["O", 0.1221, 0.6818, 0.1633], ["O", 0.2638, 0.8527, 0.5882], ["O", 0.8975, 0.7049, 0.6228], ["O", 0.7127, 0.3116, 0.7549], ["Lu", 0.3952, 0.1359, 0.9516], ["Sc", 0.9163, 0.9909, 0.0813], ["Lu", 0.5212, 0.6124, 0.3227], ["Sc", 0.5251, 0.5243, 0.6809], ["O", 0.118, 0.7995, 0.3719], ["O", 0.5051, 0.9586, 0.9977], ["Lu", 0.7386, 0.8574, 0.255], ["Sc", 0.1638, 0.9577, 0.9126], ["O", 0.8272, 0.7214, 0.393], ["Lu", 0.4572, 0.776, 0.9226], ["O", 0.3318, 0.8067, 0.2013], ["Lu", 0.5347, 0.442, 0.9896], ["O", 0.8993, 0.6246, 0.1246], ["O", 0.3291, 0.915, 0.8254], ["O", 0.4348, 0.2484, 0.387], ["Lu", 0.2496, 0.4257, 0.9023], ["Sc", 0.6187, 0.1535, 0.1282], ["O", 0.4845, 0.019, 0.5947], ["Lu", 0.0003, 0.0171, 0.3754], ["O", 0.7658, 0.0949, 0.0296], ["O", 0.6476, 0.6993, 0.221], ["O", 0.9163, 0.3289, 0.9164], ["O", 0.3767, 0.1754, 0.758], ["O", 0.0952, 0.5033, 0.9863], ["O", 0.542, 0.4334, 0.2481], ["Sc", 0.6887, 0.9437, 0.9275], ["O", 0.3046, 0.5146, 0.2874], ["O", 0.5992, 0.9917, 0.2211], ["O", 0.2162, 0.2425, 0.9648], ["Sc", 0.4239, 0.9701, 0.1687], ["Sc", 0.9756, 0.9749, 0.7294], ["Lu", 0.3016, 0.6172, 0.1188], ["O", 0.9426, 0.8833, 0.2433], ["O", 0.6562, 0.0772, 0.8113], ["O", 0.1794, 0.3791, 0.4895], ["Sc", 0.1498, 0.8613, 0.1862], ["O", 0.1606, 0.6112, 0.6547], ["O", 0.0333, 0.0923, 0.9752], ["Sc", 0.811, 0.8464, 0.5233]]}, "structure_after_r2scan": {"lattice_angstrom": [[10.952, 0.075, 0.238], [0.075, 11.198, -0.164], [0.238, -0.164, 11.368]], "sites_fractional": [["O", 0.9037, 0.1494, 0.7453], ["Sc", 0.1628, 0.4388, 0.3399], ["O", 0.6948, 0.5595, 0.7137], ["O", 0.643, 0.7688, 0.8851], ["O", 0.956, 0.1979, 0.4519], ["O", 0.4418, 0.6896, 0.7262], ["Lu", 0.0268, 0.7, 0.974], ["Lu", 0.8384, 0.2595, 0.5967], ["Sc", 0.7564, 0.206, 0.8847], ["Lu", 0.7889, 0.5631, 0.5302], ["Lu", 0.7087, 0.6685, 0.0402], ["Lu", 0.2977, 0.8605, 0.3963], ["Lu", 0.3041, 0.294, 0.6295], ["O", 0.3527, 0.4308, 0.0635], ["O", 0.456, 0.7614, 0.4277], ["O", 0.5896, 0.5432, 0.4894], ["Lu", 0.075, 0.7342, 0.5408], ["O", 0.1545, 0.3583, 0.7439], ["O", 0.9763, 0.1396, 0.2034], ["Sc", 0.2819, 0.151, 0.377], ["O", 0.2708, 0.043, 0.0497], ["O", 0.0788, 0.8322, 0.8106], ["Sc", 0.9246, 0.4568, 0.056], ["Lu", 0.4963, 0.8173, 0.5961], ["O", 0.9867, 0.4351, 0.2295], ["O", 0.9771, 0.9243, 0.5528], ["O", 0.5899, 0.2567, 0.9885], ["O", 0.1697, 0.0104, 0.3138], ["O", 0.8252, 0.9061, 0.7965], ["Sc", 0.0528, 0.2233, 0.8464], ["Sc", 0.3998, 0.3383, 0.2169], ["Lu", 0.5965, 0.3498, 0.4266], ["O", 0.87, 0.6334, 0.8751], ["Sc", 0.8105, 0.4644, 0.8146], ["O", 0.7902, 0.8576, 0.06], ["O", 0.1392, 0.0653, 0.7662], ["O", 0.2575, 0.1304, 0.5476], ["O", 0.7921, 0.3909, 0.449], ["Lu", 0.5633, 0.1805, 0.6852], ["O", 0.0675, 0.8791, 0.0425], ["Sc", 0.3032, 0.0207, 0.6754], ["O", 0.9075, 0.4333, 0.6541], ["Sc", 0.7799, 0.733, 0.7601], ["Sc", 0.0811, 0.4631, 0.6064], ["O", 0.4869, 0.3528, 0.6027], ["Sc", 0.1452, 0.1739, 0.1097], ["O", 0.446, 0.1639, 0.1408], ["Lu", 0.5839, 0.0667, 0.4064], ["O", 0.6706, 0.1902, 0.5276], ["O", 0.6777, 0.7794, 0.6117], ["Lu", 0.8841, 0.2853, 0.3089], ["O", 0.7523, 0.9603, 0.4135], ["O", 0.2589, 0.669, 0.9334], ["Sc", 0.9742, 0.6311, 0.2774], ["O", 0.4958, 0.6346, 0.0363], ["O", 0.4301, 0.4532, 0.8221], ["O", 0.0398, 0.5533, 0.4406], ["O", 0.7028, 0.2198, 0.2875], ["O", 0.2178, 0.2758, 0.2537], ["O", 0.4024, 0.0096, 0.3473], ["Lu", 0.2455, 0.7377, 0.7547], ["O", 0.7246, 0.4818, 0.9859], ["O", 0.1145, 0.6744, 0.1588], ["O", 0.2614, 0.8497, 0.5895], ["O", 0.9008, 0.701, 0.6173], ["O", 0.7036, 0.311, 0.754], ["Lu", 0.4416, 0.1181, 0.9415], ["Sc", 0.9213, 0.0007, 0.0866], ["Lu", 0.518, 0.6066, 0.3267], ["Sc", 0.5219, 0.5192, 0.6785], ["O", 0.1193, 0.7791, 0.3681], ["O", 0.5081, 0.9445, 0.0015], ["Lu", 0.7462, 0.8498, 0.2509], ["Sc", 0.1669, 0.9663, 0.9176], ["O", 0.8346, 0.708, 0.387], ["Lu", 0.4536, 0.772, 0.9149], ["O", 0.3236, 0.8165, 0.194], ["Lu", 0.5315, 0.4424, 0.977], ["O", 0.8857, 0.626, 0.1202], ["O", 0.3332, 0.9097, 0.8239], ["O", 0.4404, 0.2427, 0.377], ["Lu", 0.2387, 0.44, 0.905], ["Sc", 0.6359, 0.1589, 0.1413], ["O", 0.4915, 0.0098, 0.5901], ["Lu", 0.9858, 0.0227, 0.3837], ["O", 0.77, 0.0908, 0.0246], ["O", 0.6408, 0.6994, 0.2202], ["O", 0.9007, 0.3271, 0.9175], ["O", 0.3789, 0.1707, 0.7657], ["O", 0.069, 0.5122, 0.972], ["O", 0.5499, 0.4263, 0.2528], ["Sc", 0.6943, 0.9408, 0.9293], ["O", 0.316, 0.5246, 0.2879], ["O", 0.6086, 0.9947, 0.2199], ["O", 0.1743, 0.276, 0.9729], ["Sc", 0.4242, 0.9767, 0.1673], ["Sc", 0.9766, 0.976, 0.7276], ["Lu", 0.305, 0.6245, 0.121], ["O", 0.9414, 0.9014, 0.2418], ["O", 0.621, 0.0805, 0.8317], ["O", 0.1994, 0.3725, 0.4937], ["Sc", 0.1304, 0.8528, 0.2023], ["O", 0.1631, 0.6094, 0.6516], ["O", 0.0327, 0.0928, 0.9733], ["Sc", 0.8141, 0.8371, 0.5178]]}, "notes_on_the_results": {"known_limit": "Against 12 measured cases on GaN and SiC, ten of this method's conduction edges were within about 0.8 eV, as often high as low. MgO's was about 3 eV too low, and that of an oxide of Al and Ti 1.5 eV too high. So a change in the barrier for electrons between insulators was no better than predicting none. "}, "run_times": ["r²SCAN and HSE06 on the channel's crystal in our DFT code (4 atoms): 11 s on 16 vCPUs (Intel Xeon).", "melt, quench and vibrations of the glass with PET-MAD, 6 runs (105 atoms): 1,645 to 2,265 s each on 4 vCPUs (AMD EPYC).", "r²SCAN relaxation of the glass in our DFT code, 6 runs (105 atoms): 235 to 772 s each on 16 vCPUs (AMD EPYC, Intel Xeon).", "levels of the glass in our DFT code, once with HSE06 and twice with dielectric-dependent PBE0, 6 runs (105 atoms): 438 to 767 s each on 16 vCPUs (AMD EPYC, Intel Xeon).", "melt and quench of the insulator on the channel with PET-MAD, 10 runs (287 atoms): 771 to 1,441 s each on 16 vCPUs (AMD EPYC, Intel Xeon).", "r²SCAN relaxation of the stack in our DFT code, 10 runs (377 atoms): 451 to 711 s each on 16 vCPUs (AMD EPYC, Intel Xeon)."]}